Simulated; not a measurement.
{"formula": "BaPb", "space_group": "Cmcm", "property": "optical response and colour of a metal", "method": {"name": "r²SCAN", "program": "dft", "known_error": "In our tests on 21 metals, its reflectance near 633 nm missed the measured one by 4 percentage points in the median, but by 19 to 28 in copper, TiN and AuAl₂, and in an earlier test by 38 in VN."}, "notes": ["The spectrum is that of independent particles, without local fields or spin–orbit coupling. The free electrons' damping isn't calculated, but taken as 0.1 eV. The transitions between bands are smeared by 0.1 eV, and their lifetimes, which would smooth peaks and dips, are left out.", "A reflectance is a flat surface's at normal incidence, and the colour is that of its mirror reflection in daylight. They and ε are means over polarisations. The film is free-standing and has that mean ε, and the sunlight is AM1.5G. The sphere is far smaller than the wavelength, and a value for a range is a mean over photon energy.", "The lowest plasmon is taken as the first energy at which ε₁ rises through zero with an ε₂ under 2, or under 5 if that zero is sharp. The strongest peak of energy loss can lie far higher. Over 8 eV ε₁ often grazes zero, so the plasmon can be many eV wide, and another zero could have counted. Its energy hasn't been tested against measurement."], "structure": {"cell": {"a": 5.388, "b": 12.736, "c": 4.867}, "sites": [["Ba", "4c", 0, 0.1318, 0.25], ["Pb", "4c", 0, 0.422, 0.25]], "relaxed_in": "r²SCAN", "starting_structure": "a calculated one from the Materials Project"}, "values": {"unscreened_plasma_energy_of_free_electrons_eV": 2.14, "least_unscreened_plasma_energy_over_polarisations_eV": 1.07, "polarisation_of_plasmon_and_onset": "along c", "lowest_plasmon_eV": 9.4, "interband_onset_eV": null, "reflectance_percent": {"450 nm": 52, "550 nm": 47, "633 nm": 44, "650 nm": 44}, "permittivity_at_633_nm": {"ε1": 7.9, "ε2": 16}, "interband_ε2": {"0.5 eV": 18, "0.75 eV": 6.7, "1 eV": 4.9, "1.25 eV": 5.2, "1.5 eV": 15, "2 eV": 16, "3 eV": 12, "5 eV": 4.4}, "colour_CIELAB": {"L*": 74, "a*": -2, "b*": -5, "C*": 6}, "sunlight_absorbed_by_an_opaque_piece_percent": 56, "daylight_through_a_10_nm_film_percent": 27, "width_of_hyperbolic_range_eV": 0.02, "absorption_of_a_small_sphere_in_water_um2_per_um3": {"400 to 700 nm": 14, "700 to 1350 nm": 3.7}, "mean_interband_ε2_from_800_to_2500_nm": 8.2}, "ground_state": {"method": "r²SCAN", "program": "dft", "energy_above_hull_meV_per_atom": 0, "magnetic_order": "none"}, "notes_on_the_results": {"notes": ["The free electrons' plasma energy is 2.14 eV (2.2 along a, 1.1 along b and 2.8 along c). The plasmon is given for light polarised along c, where the crystal conducts best. That polarisation's ε₁ first rises through zero at 0.76 eV, but with an ε₂ of 7.7 that is too damped to count as a plasmon. The lowest zero that is sharp, or has little loss, is the plasmon at 9.40 eV.", "Up to 8 eV, the mean ε₂ of the transitions between bands has local peaks of 19 at 0.5 eV and 19 at 2.5 eV. For light polarised along c, the ε₂ of the transitions between bands is already over 1 at 0.3 eV, the lowest energy that is looked at, so no onset is given. A clear window, in which it stays under 1 just above the plasmon, is looked for only where the plasmon lies under 5 eV.", "At 633 nm, by axis, ε is 8.7 + 7.3i along a, 12 + 13i along b and 3.2 + 29i along c. Depending on the polarisation, it reflects 32% along a, 41% along b and 58% along c, a contrast of 26 points.", "Between 0.5 and 5 eV, a small sphere of it in water absorbs with its most prominent peak at 0.78 eV, where its cross-section for each volume is 7.2 μm² per μm³ and ε is −2.3 + 7.1i for the polarisation that absorbs most. By 5 eV that cross-section has risen further, to 108. The sphere's plasmon needs ε₁ near −3.5 and a small ε₂.", "From 2.02 eV to 3.64 eV, ε₁ is negative for one polarisation and positive for another, and that is the widest of several such stretches. But to count as hyperbolic it has to be larger in size than ε₂ in both, and no such range is 0.05 eV wide. Within that stretch it comes nearest at 2.60 eV, where ε is 7.2 + 13i along a, 0.82 + 28i along b and −5.3 + 13i along c."]}, "run_times": {"this_property": ["r²SCAN single point with independent-particle optics (4 atoms, 420 k-points, 54 empty bands): 11 min on 4 vCPUs (AMD EPYC)."]}}